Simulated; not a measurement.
{"formula": "YZnInTe3", "space_group": "P2_1/m", "property": "relaxed structure and formation energy", "method": {"name": "r²SCAN+rVV10", "program": "dft"}, "notes": ["The values with spin–orbit coupling rest on a further run, with no atom moved. All the others leave it out.", "The hull is built from a list of measured and predicted phases of these elements, in the same method. Most of those were relaxed by a learned potential and then loosely by DFT, which in a few left the potential's cell as it was.", "In our tests the cohesive energies of 22 transition metals missed by 0.4 eV per atom on average, and a compound carries its elements' errors in proportion.", "A label such as Te1 counts that element's sites, in the structure's order.", "Our list of phases has no other structure of this formula, so none was compared.", "Without spin–orbit coupling, a narrow gap in r²SCAN+rVV10 of a compound of Sb, Te, Hg or Tl can be too wide as well as too narrow."], "caution": "Some of these results are doubtful; see the notes after them.", "structure": {"cell": {"a": 9.376, "b": 4.321, "c": 9.929, "beta": 105.98}, "sites": [["Y", "2e", 0.1727, 0.25, 0.1444], ["Zn", "2e", 0.5843, 0.25, 0.6032], ["In", "2e", 0.7036, 0.25, 0.2189], ["Te", "2e", 0.0484, 0.25, 0.8252], ["Te", "2e", 0.2871, 0.25, 0.476], ["Te", "2e", 0.6003, 0.25, 0.8731]], "relaxed_in": "r²SCAN+rVV10", "before_relaxation": {"source": "a calculated one from the Open Quantum Materials Database", "space_group": "P2_1/m", "cell": {"a": 8.723, "b": 4.343, "c": 11.085, "beta": 108.28}, "sites": [["Y", "2e", 0.1908, 0.25, 0.1434], ["Zn", "2e", 0.579, 0.25, 0.6101], ["In", "2e", 0.7651, 0.25, 0.2924], ["Te", "2e", 0.0599, 0.25, 0.8534], ["Te", "2e", 0.2656, 0.25, 0.4449], ["Te", "2e", 0.5534, 0.25, 0.8426]]}}, "values": {"formation_energy_eV_per_atom": -0.895, "energy_above_hull_meV_per_atom": 59, "cohesive_energy_eV_per_atom": 3.59, "band_gap_eV": 0.79, "gap_is_direct": false, "least_direct_gap_eV": 0.9, "density_g_per_cm3": 5.6, "volume_Å3_per_atom": 32.22, "magnetic_order": "none", "formation_energy_with_spin_orbit_eV_per_atom": -0.885, "band_gap_with_spin_orbit_eV": 0.72, "least_direct_gap_with_spin_orbit_eV": 0.84, "dimensions_of_bonding": 3, "is_polar": false, "nearest_neighbours_Å": {"Zn–Te": 2.64, "Y–Te": 3.06, "In–Te": 3.29}, "neighbours": {"Y": "6 Te (1 at 3.06, 4 at 3.07 and 1 at 3.17 Å) [YTe₆ octahedron]", "Zn": "4 Te (1 at 2.64, 2 at 2.69 and 1 at 2.72 Å) and 2 Zn at 3.10 Å [ZnTe₄ tetrahedron, angles 104 to 113°]", "In": "7 Te at 3.29 to 3.70 Å", "Te1": "3 Y (1 at 3.06 and 2 at 3.07 Å) and 2 In at 3.29 Å", "Te2": "3 Zn (2 at 2.69 and 1 at 2.72 Å), 1 Y at 3.17 Å and 2 In at 3.70 Å", "Te3": "1 Zn at 2.64 Å, 2 Y at 3.07 Å and 3 In (1 at 3.30 and 2 at 3.49 Å)"}, "shortest_distances_of_other_pairs_Å": {"Y–Zn": 3.61}, "lowest_mixture_of_other_formulas": [{"formula": "Y2Te3", "space_group": "Fddd", "share_of_atoms": 0.417, "formation_energy_eV_per_atom": -1.685, "structure_is_from": "the Materials Project"}, {"formula": "ZnTe", "space_group": "F-43m", "share_of_atoms": 0.333, "formation_energy_eV_per_atom": -0.534, "structure_is_from": "the Materials Project"}, {"formula": "In4Te3", "space_group": "Pnnm", "share_of_atoms": 0.194, "formation_energy_eV_per_atom": -0.377, "structure_is_from": "the Materials Project"}, {"formula": "In", "share_of_atoms": 0.056}], "energy_above_that_mixture_meV_per_atom": 59}, "notes_on_the_results": {"notes": ["DFT reaches this structure both by itself and after a learned potential has taken the relaxation's first steps. No distortion of lower symmetry was looked for, except any that an order of spins or orbitals brings, so the crystal may be unstable against one.", "The crystal's relaxation moved far from the starting structure.", "Through its 6 Te, Y shares edges with 4 Y, 2 Zn and 4 In, and corners with 1 Zn and 6 In. Through its 4 Te, Zn shares edges with 2 Y, 2 Zn and 3 In, and corners with 1 Y, 2 Zn (Zn–Te–Zn 107°) and 3 In. Through its 7 Te, In shares faces with 2 In, edges with 4 Y, 3 Zn and 2 In, and corners with 6 Y and 3 Zn.", "The formation energy is relative to hcp Y (ferromagnetic in r²SCAN+rVV10, unlike the real metal; the moments lower that metal by about 40 meV per Y atom), hcp Zn, fcc In and trigonal Te.", "No moments survive from a start with parallel spins.", "The band gap is indirect, from a point near k = (0.46, 0, −0.32) to the zone-boundary point k = (0, 0, 0.5). The least direct gap lies at the zone-boundary point k = (0.5, 0, −0.5). Here k is in the reciprocal axes of the conventional cell."], "on_the_method": {"known_error": "On compounds with a large volume per atom in our tests, it missed measured formation enthalpies by 0.06 eV per atom and volumes by 1.7% on average. Its competing phases and elements may have used any of our builds. Put on one zero, their energies agreed within 0.13 meV per atom in nine of ten, but about one magnetic run in fifty ended in another state."}}, "run_times": {"relaxation_and_ground_state": ["The learned potential PET-MAD, first guess at the structure, which DFT may not use (12 atoms): 15 s on 4 vCPUs (AMD EPYC).", "r²SCAN+rVV10 single point, 3 runs (12 atoms): from 20 s (36 k-points) to 40 s (30 k-points, spin-polarised) on 4 vCPUs (Intel Xeon), summing to 97 s.", "r²SCAN+rVV10 single point (12 atoms, 128 k-points): 8 s on 16 vCPUs (AMD EPYC).", "r²SCAN+rVV10 relaxation, 4 runs (12 atoms): from 5 s (18 k-points, 2 steps) to 11 s (48 k-points, 7 steps) on 16 vCPUs (AMD EPYC), summing to 33 s.", "r²SCAN+rVV10 single point with band energies, 3 runs (12 atoms, 60 k-points): from 6 s (bands at 39 k-points) to 10 s (bands at 118 k-points) on 16 vCPUs (AMD EPYC), summing to 22 s.", "r²SCAN+rVV10+SOC single point with band energies (12 atoms, 36 k-points, bands at 12 k-points): 12 s on 16 vCPUs (AMD EPYC).", "Together these used 27 vCPU-minutes."]}}